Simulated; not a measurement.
{"formula": "Ta5N6", "space_group": "P6_3/mcm", "property": "barrier to an atom's migration", "of": {"atom": "N", "mechanism": "vacancy", "path": "the easiest that leads in all three directions"}, "method": {"name": "r²SCAN in a supercell, on paths from nudged elastic bands in the learned potential PET-MAD", "program": "The DFT code, with UPET 0.3.1 and ASE 3.30 for the paths"}, "notes": ["The barrier is the least energy, above the lowest form of one isolated vacancy, at which the hops that were found join into one network in three directions. The energy to make the vacancy, its binding to other defects, and zero-point motion are left out.", "The supercell has 66 atoms and repeats every 9.0 Å, with the crystal's lattice held. The vacancy is neutral, since the crystal is a metal.", "The potential's own figures and the size corrections come from structures that the learned potential PET-MAD relaxed and DFT didn't. The potential was trained on r²SCAN.", "Each energy has its own size correction, for the strain between the defect and its periodic copies, which the potential finds in a cell of 198 atoms.", "The search follows a limited number of forms and hops, and can miss a lower path.", "Fixed settings of the search for hops, unless a run says otherwise: BFGS relaxes the defect's forms to 0.015 eV/Å or for 150 steps, whichever comes first. Each hop is first relaxed halfway along, in up to 5 of the roomiest ways past the atoms in between. Only hops that may bear on a barrier, and a few more, get a band, by one of those ways. Another way gets one only if its middle lies below that band's top, so a lower way can be missed. A band starts with 5 to 9 images between its ends, and has springs of 1 eV/Å² and the improved tangent. FIRE moves it to 0.3 eV/Å or for 25 steps, and then, with its top image climbing and looser limits for the others, to 0.04 eV/Å or for 80 steps. A band that passes a resting place is split there. A top image that hasn't settled is then moved on its own, by BFGS. A hop is given up if its ends relax to other places, if over 0.12 eV/Å is left on its top image, or if an atom jumps over 2.2 Å between images. In a larger cell BFGS relaxes each form and saddle to 0.01 eV/Å or for 110 steps, with a saddle kept from moving along its band. Any band still running 120 minutes into the search is stopped, and so is any relaxation at 180 minutes.", "Fixed settings of DFT's correction of a hop: it takes up to 10 quasi-Newton steps, which start from the potential's force constants and move no atom over 0.2 Å. They end once the next is predicted to change the energy by under 0.02 eV, or 0.06 after the last that is allowed, and that change is added. A saddle whose first forces reach 0.15 eV/Å (rms) is also tested by a step off it, if any step is left.", "The values leave out spin–orbit coupling."], "caution": "Some of these results are doubtful; see the notes after them.", "values": {"barrier_in_all_three_directions_eV": 5.03, "hops_calculated_in_DFT": [{"between": "two N sites", "length_Å": 2.96, "direction": "along ⟨1 −1 0⟩", "saddle_above_the_lowest_form_eV": 4.14}, {"between": "two N sites", "length_Å": 2.68, "direction": "along c", "saddle_above_the_lowest_form_eV": 5.03}], "neighbours_of_the_moving_atom": {"at_the_limiting_saddle": "3 Ta at 1.89 to 1.96 Å", "nearest_other_atom_there": "Ta at 3.08 Å", "nearest_Ta_there_had_they_not_moved": "1.66 to 1.87 Å", "nearest_Ta_when_it_is_on_its_lattice_site": "5 at 2.13 to 2.19 Å"}, "size_correction_in_the_barrier_eV": -0.16, "by_the_learned_potential_alone": {"barrier_in_all_three_directions_eV": 4.13, "energies_along_the_limiting_hop_without_size_correction_eV": [0.0, 0.9, 3.06, 4.29, 3.3, 1.04, 0.01], "limiting_hop_bows_by_Å": 0.0}}, "structure": {"cell": {"a": 5.185, "c": 10.421}, "sites": [["Ta", "4d", "1/3", "2/3", 0], ["Ta", "6g", 0.3241, 0, 0.25], ["N", "12k", 0.3414, 0, 0.6214]], "relaxed_in": "r²SCAN", "starting_structure": "a measured one from the Crystallography Open Database"}, "ground_state": {"method": "r²SCAN", "program": "dft", "energy_above_hull_meV_per_atom": 18, "magnetic_order": "none"}, "notes_on_the_results": {"notes": ["The path also needs 1 other kind of hop, with a lower saddle, which this calculation left to the potential.", "On the potential's vacancy and saddle, r²SCAN found forces of 0.29 eV/Å (rms). Relaxing them in r²SCAN moved atoms by up to 0.12 Å. That took 2 steps for the vacancy and 1 step for the saddle.", "Of 9 candidate hops, the potential has a finished band for 5. With no correction for the cell's size, it has the limiting hop's top at 4.29 eV. The lowest hops that this calculation left to the potential are one of 3.09 Å, with its top at 2.86 eV; one of 3.07 Å along ⟨1 −1 0⟩, at 3.10 eV; one of 3.02 Å in the ac plane, at 3.93 eV.", "The easiest path, which crosses the crystal in the ab plane, takes 4.09 eV, by a calculation that rests partly on structures which only the potential relaxed.", "The potential's own barrier is rough, as any over 3 eV is, since a potential learns few cells that are so squeezed.", "In the supercell the potential has 3.74 eV for the saddle that limits its own easiest path, and on the same structures, with no atom moved, a second potential, PET-OMat, has 3.65 eV."]}, "run_times": {"this_property": ["The learned potential PET-MAD, relaxations and nudged elastic bands for a vacancy's hops, then single points of the smaller cell in PET-OMat (65 atoms, at least 5 paths, minima and saddles relaxed again with 197 atoms): 4.5 min on 16 vCPUs (Intel Xeon).", "The learned potential PET-MAD, finite-difference Hessian to precondition DFT's steps, 3 runs (65 atoms): 35 to 76 s each on 4 vCPUs, summing to 2.7 min.", "r²SCAN single point, 10 runs (65 atoms, 100 k-points): 81 s to 3.1 min each on 16 vCPUs (AMD EPYC), summing to 22 min.", "Together these used 7.3 vCPU-hours."]}}